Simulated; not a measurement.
{"molecule": "Ru(CO)(PH3)", "what": "The cross section and rate for the ionisation of carbonyl(phosphine)ruthenium by electrons, with its polarisability, in the gas", "formula": "CH3OPRu", "ligands": {"CO": "carbonyl", "PH3": "phosphine"}, "about": "Each species is calculated as one molecule in vacuum, in its lowest form found. Molecules are chosen to fill series, and some have never been made.", "series": ["The ions of M(CO)(PH3), in the gas", "The ions of Ru(CO)L (L neutral), in the gas", "The ions of Ru(CO)ₙ(PH3), in the gas"], "method": {"structure": "The lowest form found of the neutral, a triplet, from starts that the learned potential OrbMol-v2 proposed. It was relaxed in ωB97X-D3(BJ), in PySCF.", "cross_section": "The binary-encounter-Bethe (BEB) model of Kim and Rudd (Phys. Rev. A 50, 3954), a formula with no fitted constant, on the binding and kinetic energies of Hartree–Fock orbitals from PySCF 2.15.1. Those are in def2-TZVP. The level with the largest share (99%) of the orbital that ωB97X-D3(BJ)'s ion lacks is moved to ωB97M-V's vertical ionisation energy, as is any that lies above that, and the others keep Hartree–Fock's energies, which are often too deep. The rates depend strongly on those levels, so they're rougher than the peak. It's the total over all the ions that a collision gives, but leaves out excitation followed by autoionisation. Orbitals of like energies are listed together. Atoms beyond Ne have that basis uncontracted, and SBKJC core potentials, after Huo and Kim (Chem. Phys. Lett. 319, 576). Ionisation from those cores is left out.", "on_G₀W₀'s_levels": "The same sum, on ωB97X-D3(BJ)'s orbitals in that basis, with their binding energies from PySCF's G₀W₀ (density-fitted, by analytic continuation), and with no level moved. Each estimates a band of the photoelectron spectrum, without spin–orbit coupling, though beyond about 20 eV a real band often breaks up into satellites. Levels that DFT puts deeper than 40 eV only keep DFT's energies, and are marked so. A level's make-up is Löwdin's, in the free atoms' orbitals. Each spin has levels of its own, which only roughly stand for the ion's multiplets.", "dipole_and_polarisability": "ωB97M-V without its VV10 term, in PySCF, with all electrons in x2c-TZVPPall and diffuse functions. The polarisability is the electronic part alone, from the dipole in small static fields."}, "checks_against_measurements": ["On 1 measured peak cross section of a transition metal's compound, BEB on Hartree–Fock's levels is off by 0.30 Å² (2.0%), but that is too few to judge. BEB on G₀W₀'s levels is off by 9.7%.", "The rates, and the cross sections away from the peak, aren't checked.", "On 23 measured first photoelectron bands of transition metals' compounds (mostly closed shells), G₀W₀ is off by a mean of 0.25 eV (2.6%) and at most 0.7 eV, which passes the limit of 5% that was set beforehand. Their deeper levels aren't checked.", "On 16 measured polarisabilities (of hydrides, halides, three metallocenes and OsO4), ωB97M-V is off by a mean of 0.31 Å³ (3.6%), which passes the limit of 6% that was set beforehand, as do its trends. It had no case like this one, so this counts as unchecked."], "doubts": ["Some of these results are doubtful; see the notes after them."], "vertical_ionisation_energy_eV": {"ωB97M-V": 6.96, "PBE0-D3(BJ)": 7.0, "r²SCAN-D4": 7.16, "B2GP-PLYP-D3(BJ)": 7.11, "CCSD(T)": 6.95}, "Hartree–Fock_orbitals_[binding_eV,kinetic_eV,electrons]": [[7.7, 40.2, 1], [8.2, 56.4, 2], [8.3, 65.3, 1, "moved to the ionisation energy"], [9.5, 62.1, 3], [10.4, 66.4, 1], [12.1, 20.5, 1], [12.1, 24.0, 1], [15.2, 17.0, 4], [16.4, 51.5, 5], [16.8, 49.8, 1], [20.9, 68.6, 2], [24.2, 10.5, 2], [39.8, 77.3, 2], [55.7, 59.7, 3], [59.4, 59.3, 3], [83.3, 37.1, 1], [86.3, 36.8, 1], [308.4, 436.2, 2], [560.9, 794.4, 2]], "BEB_cross_section_Å²": {"8 eV": 0.129, "10 eV": 0.867, "12 eV": 1.86, "15 eV": 3.46, "20 eV": 6.37, "30 eV": 10.4, "50 eV": 13.4, "70 eV": 14.0, "100 eV": 13.6, "200 eV": 10.9, "500 eV": 6.44, "1000 eV": 3.92}, "its_peak": {"eV": 72, "Å²": 14.0}, "BEB_rate_coefficient_for_Maxwellian_electrons_m³_per_s": {"kT = 2 eV": {"value": 1e-15, "with_the_methods'_highest_and_lowest_ionisation_energies": [9.8e-16, 1e-15]}, "kT = 3 eV": {"value": 5.6e-15, "with_the_methods'_highest_and_lowest_ionisation_energies": [5.4e-15, 5.6e-15]}, "kT = 5 eV": {"value": 2.7e-14, "with_the_methods'_highest_and_lowest_ionisation_energies": [2.6e-14, 2.7e-14]}, "kT = 10 eV": {"value": 1.1e-13, "with_the_methods'_highest_and_lowest_ionisation_energies": [1.1e-13, 1.1e-13]}}, "on_G₀W₀'s_levels": {"G₀W₀_levels_[binding_eV,kinetic_eV,electrons,make-up]": [[6.7, 63.9, 1, "100% Ru 4d"], [7.2, 41.8, 1, "51% Ru 4d, 36% Ru 5s"], [7.5, 57.6, 2, "81% Ru 4d"], [7.7, 64.4, 1, "100% Ru 4d"], [8.3, 59.9, 2, "84% Ru 4d"], [8.4, 65.9, 1, "100% Ru 4d"], [11.5, 23.8, 2, "64% P 3p"], [14.4, 17.3, 4, "48% H 1s, 46% P 3p"], [14.4, 49.3, 1, "23% O 2p, 22% C 2p"], [14.6, 51.2, 1, "24% Ru 4d, 24% O 2p"], [14.7, 52.3, 4, "64% O 2p, 30% C 2p"], [17.9, 67.9, 2, "49% O 2p, 22% C 2s"], [21.6, 10.5, 2, "57% P 3s, 37% H 1s"], [33.6, 78.4, 2, "58% O 2s"], [50.4, 60.1, 3, "99% Ru 4p", "DFT's"], [52.0, 59.9, 3, "99% Ru 4p", "DFT's"], [74.6, 37.3, 2, "97% Ru 4s", "DFT's"], [281.8, 435.4, 2, "99% C 1s", "DFT's"], [524.2, 793.7, 2, "100% O 1s", "DFT's"]], "BEB_cross_section_Å²": {"8 eV": 0.34, "10 eV": 1.64, "12 eV": 2.94, "15 eV": 4.9, "20 eV": 8.42, "30 eV": 12.9, "50 eV": 16.0, "70 eV": 16.5, "100 eV": 15.9, "200 eV": 12.5, "500 eV": 7.35, "1000 eV": 4.45}, "its_peak": {"eV": 68, "Å²": 16.5}, "BEB_rate_coefficient_for_Maxwellian_electrons_m³_per_s": {"kT = 2 eV": 1.7e-15, "kT = 3 eV": 8.5e-15, "kT = 5 eV": 3.7e-14, "kT = 10 eV": 1.4e-13}, "agreement": "Its first level, at 6.68 eV, is 4% below ωB97M-V's vertical ionisation energy without its spin–orbit shift. Its peak is 18% above that on Hartree–Fock's levels, and its rate at kT = 3 eV is 52% above theirs."}, "in_ωB97M-V": {"dipole_moment_D": 3.98, "mean_polarisability_Å³": 13.6}, "atoms_in_ωB97X-D3(BJ)_Å": "Ru 0.000 0.000 0.000; C 1.024 0.787 1.384; O 1.633 1.282 2.221; P -1.331 -0.880 -1.737; H -1.311 -0.274 -3.011; H -2.734 -0.920 -1.593; H -1.175 -2.209 -2.184", "notes_on_the_results": {"doubts": ["The methods disagree on the spin of Ru(CO)(PH3): the singlet is lower in r²SCAN-D4 and B2GP-PLYP-D3(BJ), by up to 0.29 eV. The relaxed Ru(CO)(PH3) is taken as the triplet in every method."]}, "run_times": ["ωB97X-D3(BJ) relaxations of a neutral species, with its vibrations, and its single points in four functionals and with spin–orbit coupling, and its ions at that structure, its Hartree–Fock orbitals and its dipole in small fields, in PySCF (7 atoms): 1,706 s on 4 vCPUs (AMD EPYC).", "ωB97X-D3(BJ) single points of a neutral and its cation, with the neutral's Hartree–Fock orbitals and G0W0 levels, in PySCF (7 atoms): 93 s on 4 vCPUs (Intel Xeon)."]}